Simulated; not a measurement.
{"formula": "Ca3InP3", "space_group": "Pnma", "property": "point defect", "of": {"defect": "Ca vacancy", "site": ["Ca", "4c", 0.2698, 0.25, 0.2896]}, "method": {"name": "r²SCAN supercell at one k-point, searched from several starting structures in PBEsol, corrected for its size, and set against HSE06's band edges", "program": "VASP 6.6.1, with our DFT code for the band edges and the permittivity, and pydefect 0.10.1 for the correction", "known_error": "This sort of defect wasn't checked systematically, but donors' levels deeper than 0.1 eV were 0.4 eV from measured ones on average, and anion vacancies' 0.6 eV, and localised holes were up to 0.8 eV too deep; formation energies were 0.5 eV off for Schottky and Frenkel pairs, nearly all in halides, and a like calculation of neutral oxygen vacancies was 0.8 eV off."}, "notes": ["The remaining notes are on the crystal's structure and ground state.", "The gap in r²SCAN is typically 20 to 30% too narrow, by our tests."], "caution": "Some of these results are doubtful; see the notes after them.", "structure": {"cell": {"a": 12.064, "b": 4.145, "c": 13.512}, "sites": [["Ca", "4c", 0.0665, 0.25, 0.1016], ["Ca", "4c", 0.2698, 0.25, 0.2896], ["Ca", "4c", 0.3471, 0.25, 0.0053], ["In", "4c", 0.0508, 0.25, 0.7], ["P", "4c", 0.0511, 0.25, 0.367], ["P", "4c", 0.1028, 0.25, 0.8865], ["P", "4c", 0.2526, 0.25, 0.6287]], "relaxed_in": "r²SCAN", "starting_structure": "a calculated one from the Materials Project"}, "values": {"host_band_gap_eV": 1.68, "stable_charges": [2, -1, -2], "further_charges_may_be_stable": true, "transition_levels": [{"charges": "+2/-1", "above_valence_band_eV": 0.19, "below_conduction_band_eV": 1.48}, {"charges": "-1/-2", "above_valence_band_eV": 0.47, "below_conduction_band_eV": 1.21}], "formation_energy_with_fermi_level_at_valence_band_top_eV": {"+2": 2.14, "0": 2.56, "-1": 2.72, "-2": 3.19}, "formation_energy_with_fermi_level_in_mid_gap_eV": 1.52, "growth_for_these_energies": {"favours_the_defect": "most", "chemical_potentials_from_elements_at_0_K_eV": {"Ca": -2.02}, "in_equilibrium_with": ["solid Ca₃In₂P₄ (structure by analogy)", "solid CaP from the Materials Project"]}, "opposite_growth": {"chemical_potentials_from_elements_at_0_K_eV": {"Ca": -1.5}, "in_equilibrium_with": ["solid Ca₁₁InP₉ (structure by analogy)", "solid CaIn₂ from the Materials Project"], "adds_to_formation_energy_eV": 0.52}, "unpaired_electrons": {"+2": 0, "-1": 1, "-2": 0}}, "ground_state": {"method": "r²SCAN", "program": "our DFT code", "energy_above_hull_meV_per_atom": 0, "magnetic_order": "none"}, "notes_on_the_results": {"notes": ["Charges from +2 to −2 were calculated, in a supercell of 84 atoms whose images lie 12.1 Å apart. There, at one mean-value k-point, away from Γ, VASP relaxed 30 defect structures with PBEsol, and then, with r²SCAN, the best at each charge that the defect held. A relaxation stops, often at its first step in the second functional, once it is predicted to gain under 4 meV more in the first or 8 meV in the second, and that gain is counted. One that runs out of steps may have up to 50 meV left. The size correction (after Kumagai and Oba) uses a static permittivity of 16 to 22 by axis. Of three sites it is on the one that is lowest at a charge of −2, by 0.03 and 0.33 eV in PBEsol. Its other charges were started only there, and on another site its levels may differ.", "Aligned by the mean electrostatic potential, HSE06's valence-band top lies 0.25 eV below r²SCAN's, and its conduction-band bottom 0.11 eV above r²SCAN's, whose gap is 1.31 eV with the supercell's settings. Unless it is said below, a deep level stays put while those edges move, so its depth changes by that edge's shift.", "The level (+2/−1) takes more than one electron at once (negative U), and there the charge +1 lies at most 0.38 eV higher (as −1 with free holes) and 0 lies 0.03 eV higher. At the level (−1/−2) the hole is localised on and around one P (one with 5 Ca and 1 In neighbours), though it is at the point of spreading. Its energy is taken from the orbital that it empties, in the distorted cell with that orbital filled, since r²SCAN would spread it out, and moves with the valence-band top from r²SCAN to HSE06. In our tests holes that spread this far over their neighbours came out 0.2 to 0.3 eV too deep in a cell of the usual size.", "At a charge of −2, its 5 nearest P (at first 2.84 to 3.02 Å away) move by up to 0.1 Å outwards and 0.1 Å inwards, and its 2 nearest In (at first 3.23 Å away) move about 0.3 Å inwards. At a charge of +2, one P atom nearby moves 3.4 Å, into the empty site, and then has 3 P at 2.27 to 2.31 Å. At a charge of −1 the defect has the localised hole. 31% of its orbital is on one P, with 33% in all on two more P nearby. The first P's bond to In, of 2.54 Å, lengthens by 0.04 Å, and its 5 bonds to Ca, of 2.86 to 3.12 Å, lengthen by between 0.02 and 0.08 Å.", "At a charge of 0 it or the atoms near it can rearrange, but the best such structure that was found misses being stable by 0.03 eV where it comes nearest: its 5 nearest P (at first 2.84 to 3.02 Å away) move by up to 0.2 Å outwards and 0.7 Å inwards, and its 2 nearest In (at first 3.23 Å away) move about 0.4 Å inwards, and two P have formed a bond of 2.32 Å.", "The following capture's numbers are only for information, and aren't settled, since the carrier is loosely trapped, and in GaN such a one's emission came out 0.8 eV too low. At a charge of −1 the defect can capture an electron from the conduction-band bottom, which frees 1.20 eV. The atoms then move, by 1.6 amu^½ Å in mass-weighted distance, and give 0.21 eV to phonons, so the emission peaks at 0.99 eV. Of that relaxation, 0.09 eV is the correction for the cell's size, mostly for the ions' polarisation beyond it. The motion and its forces are only those within the cell. By the forces that set off that motion, the phonons' mean energy is 28 meV, and so the Huang–Rhys factor is 7.6. That makes the band 0.18 eV wide at half its height in the cold, and 0.26 eV at 300 K. The two states' parabolas cross 1.1 eV up, which is the classical barrier to capture without light. Any error in HSE06's gap passes into these energies.", "At a charge of 0 or above, the vacancy's holes can bond the anions around it in many ways. So further starting structures brought those anions together, or moved one towards the empty site. The most promising new structures, if any, were also relaxed in r²SCAN, and count where it finds them clearly lower. A still lower one isn't ruled out. That near the valence-band top, and at so high a charge, (+2/−1) may not lie in the gap at all, given the error of the correction for the cell's size.", "With the Fermi level at the valence-band top, In on Ca's site and a distant vacancy of In together cost 0.6 eV less, so there this vacancy may turn into such a pair.", "With the Fermi level less than 0.08 eV below the conduction-band bottom its energy is below zero, so it would form until it had pushed the Fermi level back.", "At a charge of +2 it has in effect become P on Ca's site beside a vacancy of P. No barrier to that change was calculated, so a plain vacancy may persist, with other levels. Only the nearest neighbours are listed, so longer bonds may be left out."]}, "run_times": {"this_property": ["Our DFT code, r²SCAN single point (28 atoms, 20 k-points): 23 s on 4 vCPUs (Intel Xeon 6975P-C).", "Our DFT code, HSE06 single point with band energies (28 atoms, 12 k-points, bands at 1 k-point): 2.0 min on 32 vCPUs (Intel Xeon).", "Our DFT code, r²SCAN single point with band energies (28 atoms, 32 k-points, bands at 4 k-points): 13 s on 16 vCPUs (Intel Xeon).", "Our DFT code, r²SCAN DFPT Γ-point phonons, permittivity and Born charges with their ground state (28 atoms, 40 k-points, 176-point k-mesh for the density and further k-points of its own for the field's response): 7.5 min on 16 vCPUs (AMD EPYC).", "pydefect, finite-size charge corrections, 33 runs: 2 to 3 s each on 4 vCPUs (AMD EPYC), summing to 81 s.", "Its runs, timed or not, include those on the perfect crystal, and any on an element, but not those behind its hull of competing phases."]}}